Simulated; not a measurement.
{"formula": "Na2In2Te3Se", "space_group": "C2", "property": "orbital make-up of the electronic states", "method": {"name": "r²SCAN+rVV10, with Löwdin's projections of the states", "program": "our DFT code", "known_error": "In our tests on 61 crystals, our DFT code and VASP agreed within 0.05 eV on a centre and 1 point on a share nine times in ten, but another choice of orbitals often changes a share by 10 to 60% of itself, and typically moves a centre by 0.1 eV, or by 0.3 for an early metal's d and 0.7 for a metal's p."}, "notes": ["Our DFT code projects the states on free atoms' orbitals, made orthogonal by Löwdin's method, and our own script averages over energy, so counts and shares are approximate.", "A shell's centre is the mean energy of the middle 80% of its filled states, over all its element's atoms, and its marks are the means around their 10% and 90% points. Its count includes its share of the bonds, so a formally empty shell has one too.", "Energies are from the valence-band top, and states are counted down to −17 eV. A shell may have gaps between its marks, so its centre is a mean and needn't be a level. Weight in a distant band can pull a mark far out, and the centre too.", "The shares of the highest filled and the lowest empty state are means over any states that are degenerate with them. Those within 0.3 eV can differ, since a flatter band nearby can outweigh that state.", "The rest of the states lies in shells that aren't named, such as most elements' outer s, or in no orbital, as between the atoms. Most metals' empty p shells aren't projected on, so their neighbours' counts and shares take in part of that weight.", "These states are calculated without spin–orbit coupling, which would split In 5p, Se 4p and Te 5p.", "The remaining notes are on the crystal's structure and ground state.", "The gap in r²SCAN+rVV10 is typically 20 to 30% too narrow, by our tests.", "With spin–orbit coupling a gap in r²SCAN+rVV10 is usually too narrow, so it needn't be nearer the real one than the gap without."], "structure": {"cell": {"a": 12.812, "b": 7.23, "c": 7.106, "beta": 121.77}, "sites": [["Na", "4c", 0.1077, 0, 0.8446], ["In", "4c", 0.1226, 0.4741, 0.3801], ["Te", "2a", 0, 0.6924, 0], ["Te", "4c", 0.249, 0.7262, 0.7238], ["Se", "2b", 0, 0.2714, 0.5]], "relaxed_in": "r²SCAN+rVV10", "starting_structure": "a calculated one from the Open Quantum Materials Database"}, "values": {"filled_shells": {"In 5s": {"electrons_per_atom": 1.1, "centre_eV": -5.66, "lower_mark_eV": -11.0, "upper_mark_eV": -3.9}, "In 5p": {"electrons_per_atom": 1.7, "centre_eV": null, "lower_mark_eV": null, "upper_mark_eV": -1.3}, "Te 5s": {"electrons_per_atom": 1.7, "centre_eV": -10.2, "lower_mark_eV": -10.7, "upper_mark_eV": -7.8}, "Te 5p": {"electrons_per_atom": 4.6, "centre_eV": -1.45, "lower_mark_eV": -3.8, "upper_mark_eV": -0.4}, "Se 4p": {"electrons_per_atom": 4.8, "centre_eV": -1.87, "lower_mark_eV": -4.2, "upper_mark_eV": -0.7}}, "shares_within_0.3_eV_of_the_valence_band_top_percent": {"Te 5p": 84, "Se 4p": 12, "In 5p": 2, "the rest": 2}, "shares_within_0.3_eV_of_the_conduction_band_bottom_percent": {"In 5s": 27, "Te 5p": 22, "Te 5s": 14, "Se 4p": 6, "In 5p": 1, "the rest": 30}, "shares_of_the_highest_filled_state_percent": {"Te 5p": 80, "Se 4p": 18, "the rest": 1}, "shares_of_the_lowest_empty_state_percent": {"In 5s": 25, "Te 5p": 17, "Te 5s": 16, "Se 4p": 5, "the rest": 37}}, "ground_state": {"method": "r²SCAN+rVV10", "program": "our DFT code", "energy_above_hull_meV_per_atom": 29, "magnetic_order": "none"}, "notes_on_the_results": {"notes": ["Part of In 5p lies far down, among the s bands, which pull its lower mark down to −10.8 eV, and can pull its centre too, which comes out at −4.07 eV, so neither is given as a value."]}, "run_times": {"this_property": ["Our DFT code, r²SCAN+rVV10 single point with density of states (8 atoms, 100 k-points, 900-point k-mesh for the density of states): 71 s on 16 vCPUs (Intel Xeon)."]}}